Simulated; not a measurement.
{"formula": "V2Co2Zn", "space_group": "P4/mbm", "property": "magnetic ground state among collinear orders", "method": {"name": "r²SCAN", "program": "dft", "known_error": "On metals of V to Ni other than oxides and halides in our tests, it told rightly whether a magnet has a net moment or is an antiferromagnet in 82 of 96, made strong magnets' net moments 14% too large on average, and gave moments to 13 of 22 that have no magnetic order. Its competing phases and elements may have used any of our builds. Put on one zero, their energies agreed within 0.13 meV per atom in nine of ten, but about one magnetic run in fifty ended in another state."}, "notes": ["The moments are spins alone, and a site's is that within a sphere whose radius is about 0.4 of its atom's shortest bond.", "r²SCAN puts the magnetic metals Cr, Fe and Co too low in energy beside many of their compounds, so one that has been made can seem unstable, most of all where that element is among its competing phases.", "Plain r²SCAN's moments in the antiferromagnetic metals that we tested were about right where the measured ones are large, but 1 to 2 μB too high where those are about 2 μB or less. Plain r²SCAN also gives moments, small or large, to many metals that have no magnetic order."], "caution": "Some of these results are doubtful; see the notes after them.", "values": {"magnetic_order": "antiferromagnetic", "kind_of_order_is_decided_in_this_method": true, "net_moment_μB_per_formula_unit": 0.0, "site_moments_μB": {"V": [0.13, -0.13], "Co": [0.75, -0.75]}, "list_of_orders": [{"order": "the ground state's order (spins opposed in none of the Co–Co pairs at 2.46 Å, none at 2.75 Å and 2/3 at 3.69 Å)", "energy_meV_per_magnetic_atom": -17.0}, {"order": "spins opposed in all of the Co–Co pairs at 2.46 Å, none at 2.75 Å and 2/3 at 3.69 Å", "energy_meV_per_magnetic_atom": -7.5}, {"order": "parallel spins on Co with V opposed (0.3 μB on Co)", "energy_meV_per_magnetic_atom": 0}, {"order": "spins opposed in all of the Co–Co pairs at 2.46 Å, all at 2.75 Å and 1/3 at 3.69 Å (0.4 μB on Co)", "energy_meV_per_magnetic_atom": 1.3}]}, "structure": {"cell": {"a": 6.669, "c": 2.754}, "sites": [["V", "4g", 0.1678, 0.6678, 0], ["Co", "4h", 0.3697, 0.8697, 0.5], ["Zn", "2b", 0, 0, 0.5]], "relaxed_in": "r²SCAN", "starting_structure": "a calculated one from the Alexandria database"}, "ground_state": {"method": "r²SCAN", "program": "dft", "energy_above_hull_meV_per_atom": 128}, "notes_on_the_results": {"notes": ["By their coarse meshes of k-points, the list's energies can be several meV off.", "Spins are parallel out to 2.75 Å, and opposed in 2/3 of the Co–Co pairs at 3.69 Å and in all at 4.61 Å. The spins form (100) layers 1.7 Å apart, two up and two down.", "This is the lowest state found from 19 collinear starts. The list's distances and energies, per Co, are from rougher runs with fewer k-points, on one structure close to the final one. With the two compared states relaxed and with the full k-points, this state lies 11.1 meV per Co below the state without moments. The list leaves out further states, from +3.1 up."]}}